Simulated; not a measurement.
{"material": "amorphous B₆₂N₂₄H₁₄ at 2.915 g/cm³", "family": "covalent amorphous films", "design": {"base": "B", "second": "H", "second_percent": 14, "third": "N", "third_percent": 24, "fourth": null, "fourth_percent": 0, "packing": 104}, "nominal_atomic_percent": {"B": 62.0, "H": 14.0, "N": 24.0}, "method": "One cell of this glass, which learned potentials quenched from the melt and DFT then relaxed. One cell's values scatter about the glass's. Springs hindered gas molecules from forming while it was hot, and where there is Si they also hinder any O from bonding to C or H. The density is an input. So fast a quench leaves far more dangling bonds than a real film has, and the composition may really crystallise or unmix. VASP then calculated the cells in r²SCAN+rVV10 at one k-point, without spin. A cell counts as relaxed if no force is over 0.15 eV/Å. A learned potential proposes how the ions follow a strain or a field, and directions in which it slides are pinned. That can leave one cell's modulus a fifth too high. The moduli are Voigt's averages, an upper bound. Neighbours are counted within 0.4 Å of the sum of their covalent radii but not across four-membered rings, and their means are over the atoms other than hydrogen. The mean bond length averages each kind of bond's median, and leaves out bonds to hydrogen. The formation energy is from the elements' crystals and molecules, whose runs had their own cutoff and k-meshes, with no correction. The electrons' responses are plain r²SCAN's. The spectrum is of independent electrons on a finer mesh, with the empty bands raised by HSE06's shift. The index is at 633 nm, from ε∞ in a finite field, with that spectrum's dispersion. A defect's absorption can pull a cell's index below √ε∞.", "check_against_measurements": {"summary": "Against measurements on deposited films, at their measured densities, this method's mean error, and its root-mean-square error in a change, were: Young's modulus 15% high and 31% (9 cases, and 4 with no value); index 31% high and 76% (10 cases, and 7 with no value); dielectric constant κ 4% low and 23% (13 cases, and 1 with no value). Over amorphous materials of all sorts, they were 1% high and 2% for 50 bond lengths, and 1% high and 13% for 53 coordination numbers. The index did no better than predicting no change. No formation energy or thermal conductivity was compared.", "properties": {"Young's modulus": {"bar": "missed, with an error in a change of 31%, against a bar of 22% and 143% for predicting no change", "least_change_taken_as_resolved": "37%"}, "dielectric constant κ": {"bar": "missed, with an error in a change of 23%, against a bar of 15% and 40% for predicting no change", "least_change_taken_as_resolved": "27%"}, "mean bond length": {"bar": "missed, with an error in a change of 2.7% among films, against a bar of 2% and 22% for predicting no change", "least_change_taken_as_resolved": "4%"}, "mean coordination number": {"bar": "missed, with an error in a change of 13% (15% among films), against a bar of 10% and 69% for predicting no change", "least_change_taken_as_resolved": "17%"}}, "failed": {"refractive index": "an error in a change of 76%, against a bar of 3.5% and 18% for predicting no change"}}, "atoms_in_the_cell": {"B": 67, "H": 15, "N": 26}, "density_g_per_cm3": 2.915, "youngs_modulus_gpa": 571.962, "mean_coordination": 4.806, "mean_bond_length_angstrom": 1.641, "formation_energy_ev_per_atom": -0.26, "pressure_gpa": 22.339, "bulk_modulus_gpa": 317.137, "shear_modulus_gpa": 238.434, "hse06_gap_between_levels_at_gamma_ev": 1.044, "failures": ["It gave no response to a field. The electrons didn't reach self-consistency."], "structure_from_the_learned_potential": {"cubic_cell_side_angstrom": 8.567, "positions_angstrom": {"B": [[1.662, 7.382, 1.786], [2.527, 2.278, 1.786], [5.139, 7.324, 4.466], [2.599, 3.915, 4.445], [2.302, 7.702, 7.137], [3.104, 5.154, 0.356], [7.378, 6.646, 5.008], [3.715, 4.931, 3.553], [6.737, 6.444, 2.676], [2.662, 8.391, 3.933], [2.172, 4.675, 5.967], [4.013, 0.756, 5.747], [1.234, 1.982, 7.909], [6.3, 5.591, 0.292], [2.077, 0.681, 1.841], [1.531, 4.605, 8.169], [4.674, 5.7, 4.812], [6.089, 7.712, 6.789], [1.218, 3.523, 3.666], [0.017, 8.265, 3.438], [3.898, 1.647, 3.81], [4.342, 3.53, 8.356], [7.888, 2.051, 3.235], [2.665, 3.092, 6.049], [4.594, 3.285, 6.609], [3.655, 5.643, 6.339], [5.327, 3.084, 1.232], [6.651, 7.702, 0.417], [4.011, 2.471, 5.222], [3.233, 0.455, 7.334], [0.398, 3.347, 1.252], [2.222, 4.902, 1.813], [5.046, 0.527, 7.111], [6.179, 0.283, 2.654], [8.311, 0.778, 1.124], [5.072, 4.275, 2.585], [0.691, 5.166, 5.424], [4.588, 7.747, 0.528], [8.183, 0.284, 7.256], [2.6, 1.34, 0.242], [1.254, 7.471, 5.771], [0.035, 5.81, 1.097], [3.555, 6.55, 7.866], [4.284, 2.415, 2.358], [7.241, 4.301, 4.058], [4.234, 7.158, 2.043], [0.766, 1.304, 5.255], [2.874, 5.682, 4.804], [7.777, 3.704, 7.575], [3.031, 4.306, 7.347], [5.332, 1.792, 5.993], [5.446, 2.208, 7.602], [7.027, 0.507, 5.045], [1.998, 6.793, 8.492], [4.07, 3.31, 3.768], [6.279, 5.331, 5.246], [3.862, 2.308, 0.755], [8.201, 6.302, 7.38], [4.261, 0.787, 0.046], [5.057, 4.765, 6.144], [6.069, 5.658, 6.991], [2.965, 7.079, 5.717], [5.263, 6.774, 7.961], [3.89, 5.479, 1.931], [0.538, 5.926, 3.461], [5.037, 4.71, 0.837], [6.707, 2.164, 0.94]], "H": [[6.95, 4.461, 2.077], [1.091, 8.177, 6.868], [4.342, 0.468, 2.224], [8.3, 4.546, 1.327], [7.107, 2.942, 3.792], [1.286, 1.653, 3.297], [7.97, 3.556, 6.389], [6.233, 1.772, 5.208], [7.371, 1.83, 7.512], [2.944, 1.17, 6.325], [1.889, 7.831, 0.566], [2.764, 1.166, 3.789], [0.715, 2.903, 6.22], [1.511, 6.27, 4.139], [6.656, 4.017, 5.143]], "N": [[0.657, 8.55, 2.05], [0.646, 2.156, 3.945], [1.628, 3.513, 2.113], [0.16, 4.576, 4.109], [6.846, 2.526, 8.022], [2.85, 7.952, 2.524], [6.783, 0.459, 1.198], [6.355, 7.782, 5.308], [7.332, 0.694, 3.594], [8.031, 2.295, 1.74], [7.21, 6.481, 1.237], [1.231, 8.46, 4.583], [7.408, 7.666, 7.632], [3.795, 8.09, 4.919], [6.481, 4.85, 2.896], [7.244, 5.133, 7.738], [1.455, 2.195, 6.335], [4.861, 1.094, 2.853], [0.772, 5.941, 8.323], [7.944, 6.869, 3.592], [8.079, 0.872, 5.937], [0.632, 3.407, 8.34], [0.071, 6.424, 5.91], [5.563, 7.412, 2.971], [0.269, 0.923, 8.302], [1.146, 5.976, 2.098]]}}, "structure_relaxed_by_dft": {"cubic_cell_side_angstrom": 8.567, "positions_angstrom": {"B": [[1.65, 7.365, 1.833], [2.5, 2.297, 1.792], [5.137, 7.308, 4.46], [2.613, 3.964, 4.415], [2.339, 7.685, 7.1], [3.135, 5.174, 0.35], [7.37, 6.643, 5.012], [3.788, 4.94, 3.559], [6.725, 6.434, 2.677], [2.68, 8.398, 3.925], [2.168, 4.659, 5.912], [4.037, 0.765, 5.748], [1.243, 2.006, 7.919], [6.303, 5.61, 0.305], [2.086, 0.691, 1.796], [1.557, 4.608, 8.33], [4.703, 5.678, 4.792], [6.09, 7.724, 6.81], [1.239, 3.52, 3.651], [0.013, 8.254, 3.435], [3.893, 1.631, 3.866], [4.309, 3.556, 8.31], [7.908, 2.027, 3.246], [2.623, 3.084, 6.03], [4.668, 3.29, 6.581], [3.646, 5.602, 6.322], [5.293, 3.113, 1.197], [6.698, 7.706, 0.425], [4.006, 2.496, 5.24], [3.293, 0.422, 7.325], [0.355, 3.339, 1.273], [2.148, 4.882, 1.689], [5.072, 0.549, 7.114], [6.165, 0.273, 2.661], [8.305, 0.773, 1.128], [5.06, 4.256, 2.542], [0.7, 5.182, 5.382], [4.623, 7.821, 0.588], [8.179, 0.291, 7.264], [2.588, 1.31, 0.206], [1.282, 7.443, 5.741], [0.021, 5.857, 1.083], [3.552, 6.561, 7.725], [4.301, 2.426, 2.371], [7.25, 4.23, 4.026], [4.22, 7.137, 2.057], [0.755, 1.304, 5.255], [2.931, 5.661, 4.791], [7.778, 3.725, 7.594], [2.946, 4.319, 7.362], [5.367, 1.827, 5.982], [5.495, 2.22, 7.567], [7.029, 0.485, 5.049], [2.036, 6.728, 8.474], [4.077, 3.32, 3.769], [6.294, 5.311, 5.231], [3.851, 2.316, 0.764], [8.209, 6.313, 7.376], [4.281, 0.826, 0.061], [5.079, 4.787, 6.156], [6.044, 5.71, 7.039], [2.991, 7.065, 5.668], [5.234, 6.794, 8.009], [3.836, 5.472, 1.941], [0.509, 5.9, 3.456], [5.01, 4.746, 0.826], [6.683, 2.184, 0.961]], "H": [[6.975, 4.458, 2.068], [1.174, 8.149, 6.937], [4.304, 0.488, 2.277], [8.271, 4.555, 1.34], [7.081, 2.906, 3.847], [1.275, 1.648, 3.251], [7.968, 3.574, 6.392], [6.217, 1.795, 5.134], [7.454, 1.842, 7.634], [2.93, 1.106, 6.321], [1.999, 7.759, 0.599], [2.763, 1.193, 3.791], [0.659, 2.898, 6.229], [1.407, 6.268, 4.135], [6.653, 4.026, 5.143]], "N": [[0.655, 8.531, 2.045], [0.654, 2.145, 3.941], [1.587, 3.516, 2.108], [0.137, 4.548, 4.099], [6.869, 2.556, 8.055], [2.841, 7.944, 2.532], [6.76, 0.458, 1.204], [6.35, 7.773, 5.318], [7.33, 0.681, 3.599], [8.002, 2.289, 1.77], [7.211, 6.495, 1.238], [1.243, 8.456, 4.586], [7.433, 7.666, 7.641], [3.813, 8.105, 4.894], [6.483, 4.822, 2.888], [7.233, 5.155, 7.73], [1.415, 2.202, 6.333], [4.863, 1.095, 2.89], [0.753, 5.967, 8.327], [7.926, 6.855, 3.589], [8.077, 0.843, 5.935], [0.608, 3.417, 8.37], [0.08, 6.438, 5.907], [5.561, 7.404, 2.964], [0.248, 0.945, 8.306], [1.115, 5.976, 2.087]]}}, "run_times": ["melt and quenches on learned NEPs in LAMMPS, and an anneal on PET-MAD-S 1.6, 6 runs (108 to 114 atoms): 5,564 to 6,328 s each on 4 vCPUs (AMD EPYC).", "r²SCAN+rVV10 relaxation in VASP, 6 runs (108 to 114 atoms): 324 to 921 s each on 16 vCPUs (AMD EPYC, Intel Xeon).", "r²SCAN response to a field in VASP, with no result: 1,345 s on 16 vCPUs (Intel Xeon).", "r²SCAN+rVV10 elastic constants in VASP, 6 runs (108 to 114 atoms): 587 to 1,777 s each on 16 vCPUs (AMD EPYC, Intel Xeon).", "HSE06 levels in VASP, 4 runs (108 to 114 atoms): 43 to 75 s each on 16 vCPUs (AMD EPYC, Intel Xeon).", "r²SCAN optical spectrum in VASP, 4 runs (108 to 114 atoms): 154 to 330 s each on 16 vCPUs (AMD EPYC, Intel Xeon).", "r²SCAN response to a field in VASP, 3 runs (108 to 114 atoms): 593 to 1,158 s each on 16 vCPUs (AMD EPYC, Intel Xeon).", "r²SCAN+rVV10 force constants in VASP, 3 runs (108 to 114 atoms): 539 to 1,166 s each on 16 vCPUs (AMD EPYC).", "a step, with no result: 2,542 s on 16 vCPUs (AMD EPYC)."]}